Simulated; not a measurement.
{"formula": "Mg4Ga2Bi", "space_group": "I-4m2", "property": "Bader charges", "method": {"name": "r²SCAN, with Bader's analysis of the density", "program": "our DFT code", "known_error": "In our tests on over 100 crystals, our DFT code's and VASP's mean charges of an element differed by 0.01 e in the median, and by about 0.3 e at most, in perchlorates, where our DFT code's match a calculation with all the electrons."}, "notes": ["Sites are numbered by element in the order of the structure's list, and are given only where an element's atoms differ by 0.05 e or more.", "A Bader charge is not an oxidation state: in a salt it's usually smaller, and in an alloy it also counts how the atoms share the space.", "Our own script averages the atoms' charges, and gives any maximum of the density on a bond between two like atoms of a non-metal or metalloid to those atoms.", "Electrons between the atoms, as in an electride, count as an atom's unless the density has a maximum there.", "The values leave out spin–orbit coupling."], "structure": {"cell": {"a": 6.564, "c": 14.941}, "sites": [["Mg", "16j", 0.2463, 0.2504, 0.8587], ["Ga", "2a", 0, 0, 0], ["Ga", "2c", 0, 0.5, 0.25], ["Ga", "4e", 0, 0, 0.2525], ["Bi", "4f", 0, 0.5, 0.5064]], "relaxed_in": "r²SCAN", "starting_structure": "a calculated one from the Alexandria database"}, "values": {"mean_charges_e": {"Mg": 1.48, "Ga": -1.96, "Bi": -1.98}, "charges_of_unlike_sites_e": {"Ga1": -0.77, "Ga2": -1.81, "Ga3": -2.63}, "mean_basin_volumes_Å3": {"Mg": 8.2, "Ga": 37.8, "Bi": 52.5}}, "ground_state": {"method": "r²SCAN", "program": "our DFT code", "energy_above_hull_meV_per_atom": 111, "magnetic_order": "none"}, "run_times": {"this_property": ["Our DFT code, r²SCAN single point with Bader charges (14 atoms, 288 k-points): 62 s on 4 vCPUs (AMD EPYC)."]}}